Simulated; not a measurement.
{"series": "Ions by the loss of iPr from Al(iPr)Clₙ, in the gas", "what_changes": "the number of Cl ligands, n", "about": "These values are gathered from the members' own records, and the series may have further members that aren't given here. A pair of members is compared in the methods that have both. The methods disagree on it if two put it in opposite orders, each by more than any stated margin, and it's otherwise too close to tell if one is within that margin. Signs are counted likewise. A percentage is null where the mean size is within the margin. Agreement between methods doesn't show that they're right.", "quantities": [{"quantity": "the threshold at 0 K of dissociative attachment, with the electron on what is lost, in eV", "methods_and_checks": ["A threshold is the least energy that an electron has to bring for the parts at rest, with no barrier or resonance calculated, and a negative one means that the step gives out energy. Single points in PySCF, in a triple-zeta basis with diffuse functions (quadruple zeta for CCSD(T)), on ωB97X-D3(BJ) structures, with a shared spin–orbit shift and, unless the value is vertical, zero-point energy. A member may never have been made. Each ion has the lowest form that any start reached. Other isomers weren't searched for, and may lie lower. Thresholds of attachment aren't checked against measurements."], "members": [{"member": "e⁻ + Al(iPr) → Al + iPr⁻", "ωB97M-V": 2.9, "PBE0-D3(BJ)": 2.82, "r²SCAN-D4": 2.68, "B2GP-PLYP-D3(BJ)": 2.87, "CCSD(T)": 2.82}, {"member": "e⁻ + Al(iPr)Cl → AlCl + iPr⁻", "ωB97M-V": 1.2, "PBE0-D3(BJ)": 1.53, "r²SCAN-D4": 1.56, "B2GP-PLYP-D3(BJ)": 1.41, "CCSD(T)": 1.27}, {"member": "e⁻ + Al(iPr)Cl2 → AlCl2 + iPr⁻", "ωB97M-V": 3.49, "PBE0-D3(BJ)": 3.34, "r²SCAN-D4": 3.2, "B2GP-PLYP-D3(BJ)": 3.42, "CCSD(T)": 3.39}], "agreement": {"margin": 0.05, "all methods": {"on_each_member's_sign": {"agree": 3, "disagree": 0}, "on_each_pair's_order": {"agree": 3, "disagree": 0}}, "PBE0-D3(BJ) against ωB97M-V": {"on_each_member's_sign": {"agree": 3, "disagree": 0}, "on_each_pair's_order": {"agree": 3, "disagree": 0}, "mean_difference": 0.0333, "mean_absolute_difference_as_percent_of_the_mean_size": 7.4, "mean_absolute_difference_in_changes_between_members_as_percent_of_their_mean_size": 21.0}, "r²SCAN-D4 against ωB97M-V": {"on_each_member's_sign": {"agree": 3, "disagree": 0}, "on_each_pair's_order": {"agree": 3, "disagree": 0}, "mean_difference": -0.05, "mean_absolute_difference_as_percent_of_the_mean_size": 11.5, "mean_absolute_difference_in_changes_between_members_as_percent_of_their_mean_size": 28.4}, "B2GP-PLYP-D3(BJ) against ωB97M-V": {"on_each_member's_sign": {"agree": 3, "disagree": 0}, "on_each_pair's_order": {"agree": 3, "disagree": 0}, "mean_difference": 0.0367, "mean_absolute_difference_as_percent_of_the_mean_size": 4.1, "mean_absolute_difference_in_changes_between_members_as_percent_of_their_mean_size": 12.2}, "CCSD(T) against ωB97M-V": {"on_each_member's_sign": {"agree": 3, "disagree": 0}, "on_each_pair's_order": {"agree": 3, "disagree": 0}, "mean_difference": -0.0367, "mean_absolute_difference_as_percent_of_the_mean_size": 3.3, "mean_absolute_difference_in_changes_between_members_as_percent_of_their_mean_size": 7.4}}}, {"quantity": "the threshold at 0 K of dissociative ionisation, in eV", "methods_and_checks": ["A threshold is the least energy that an electron has to bring for the parts at rest, with no barrier or resonance calculated, and a negative one means that the step gives out energy. Single points in PySCF, in a triple-zeta basis with diffuse functions (quadruple zeta for CCSD(T)), on ωB97X-D3(BJ) structures, with a shared spin–orbit shift and, unless the value is vertical, zero-point energy. A member may never have been made. Each ion has the lowest form that any start reached. Other isomers weren't searched for, and may lie lower. The check that follows covers only the members that are marked as within it. On 16 measured thresholds of dissociative ionisation (of halomethanes, three hydrides and three carbonyls), ωB97M-V is off by a mean of 0.25 eV (2.1%), which passes the limit of 3% that was set beforehand, as do its trends."], "members": [{"member": "e⁻ + Al(iPr) → Al⁺ + iPr + 2 e⁻", "ωB97M-V": 8.27, "PBE0-D3(BJ)": 8.5, "r²SCAN-D4": 8.42, "B2GP-PLYP-D3(BJ)": 8.4, "CCSD(T)": 8.56}, {"member": "e⁻ + Al(iPr)Cl → AlCl⁺ + iPr + 2 e⁻", "ωB97M-V": 10.2, "PBE0-D3(BJ)": 10.25, "r²SCAN-D4": 10.11, "B2GP-PLYP-D3(BJ)": 10.19, "CCSD(T)": 10.29}, {"member": "e⁻ + Al(iPr)Cl2 → AlCl2⁺ + iPr + 2 e⁻", "ωB97M-V": 10.93, "PBE0-D3(BJ)": 10.88, "r²SCAN-D4": 10.74, "B2GP-PLYP-D3(BJ)": 10.88, "CCSD(T)": 10.99}], "agreement": {"margin": 0.05, "all methods": {"on_each_member's_sign": {"agree": 3, "disagree": 0}, "on_each_pair's_order": {"agree": 3, "disagree": 0}}, "PBE0-D3(BJ) against ωB97M-V": {"on_each_member's_sign": {"agree": 3, "disagree": 0}, "on_each_pair's_order": {"agree": 3, "disagree": 0}, "mean_difference": 0.0767, "mean_absolute_difference_as_percent_of_the_mean_size": 1.1, "mean_absolute_difference_in_changes_between_members_as_percent_of_their_mean_size": 10.5}, "r²SCAN-D4 against ωB97M-V": {"on_each_member's_sign": {"agree": 3, "disagree": 0}, "on_each_pair's_order": {"agree": 3, "disagree": 0}, "mean_difference": -0.0433, "mean_absolute_difference_as_percent_of_the_mean_size": 1.5, "mean_absolute_difference_in_changes_between_members_as_percent_of_their_mean_size": 12.8}, "B2GP-PLYP-D3(BJ) against ωB97M-V": {"on_each_member's_sign": {"agree": 3, "disagree": 0}, "on_each_pair's_order": {"agree": 3, "disagree": 0}, "mean_difference": 0.0233, "mean_absolute_difference_as_percent_of_the_mean_size": 0.6, "mean_absolute_difference_in_changes_between_members_as_percent_of_their_mean_size": 6.8}, "CCSD(T) against ωB97M-V": {"on_each_member's_sign": {"agree": 3, "disagree": 0}, "on_each_pair's_order": {"agree": 3, "disagree": 0}, "mean_difference": 0.147, "mean_absolute_difference_as_percent_of_the_mean_size": 1.5, "mean_absolute_difference_in_changes_between_members_as_percent_of_their_mean_size": 8.6}}}, {"quantity": "the threshold at 0 K of dissociative attachment, with the electron on what remains, in eV", "methods_and_checks": ["A threshold is the least energy that an electron has to bring for the parts at rest, with no barrier or resonance calculated, and a negative one means that the step gives out energy. Single points in PySCF, in a triple-zeta basis with diffuse functions (quadruple zeta for CCSD(T)), on ωB97X-D3(BJ) structures, with a shared spin–orbit shift and, unless the value is vertical, zero-point energy. A member may never have been made. Each ion has the lowest form that any start reached. Other isomers weren't searched for, and may lie lower. Thresholds of attachment aren't checked against measurements."], "members": [{"member": "e⁻ + Al(iPr) → Al⁻ + iPr", "ωB97M-V": 2.29, "PBE0-D3(BJ)": 1.91, "r²SCAN-D4": 1.67, "B2GP-PLYP-D3(BJ)": 2.21, "CCSD(T)": 2.16}, {"member": "e⁻ + Al(iPr)Cl → AlCl⁻ + iPr", "ωB97M-V": 0.9, "PBE0-D3(BJ)": 0.85, "r²SCAN-D4": 0.81, "B2GP-PLYP-D3(BJ)": 0.97, "CCSD(T)": 0.9}, {"member": "e⁻ + Al(iPr)Cl2 → AlCl2⁻ + iPr", "ωB97M-V": 0.77, "PBE0-D3(BJ)": 0.71, "r²SCAN-D4": 0.69, "B2GP-PLYP-D3(BJ)": 0.82, "CCSD(T)": 0.82}], "agreement": {"margin": 0.05, "all methods": {"on_each_member's_sign": {"agree": 3, "disagree": 0}, "on_each_pair's_order": {"agree": 3, "disagree": 0}}, "PBE0-D3(BJ) against ωB97M-V": {"on_each_member's_sign": {"agree": 3, "disagree": 0}, "on_each_pair's_order": {"agree": 3, "disagree": 0}, "mean_difference": -0.163, "mean_absolute_difference_as_percent_of_the_mean_size": 12.4, "mean_absolute_difference_in_changes_between_members_as_percent_of_their_mean_size": 21.7}, "r²SCAN-D4 against ωB97M-V": {"on_each_member's_sign": {"agree": 3, "disagree": 0}, "on_each_pair's_order": {"agree": 3, "disagree": 0}, "mean_difference": -0.263, "mean_absolute_difference_as_percent_of_the_mean_size": 19.9, "mean_absolute_difference_in_changes_between_members_as_percent_of_their_mean_size": 35.5}, "B2GP-PLYP-D3(BJ) against ωB97M-V": {"on_each_member's_sign": {"agree": 3, "disagree": 0}, "on_each_pair's_order": {"agree": 3, "disagree": 0}, "mean_difference": 0.0133, "mean_absolute_difference_as_percent_of_the_mean_size": 5.1, "mean_absolute_difference_in_changes_between_members_as_percent_of_their_mean_size": 9.9}, "CCSD(T) against ωB97M-V": {"on_each_member's_sign": {"agree": 3, "disagree": 0}, "on_each_pair's_order": {"agree": 3, "disagree": 0}, "mean_difference": -0.0267, "mean_absolute_difference_as_percent_of_the_mean_size": 4.5, "mean_absolute_difference_in_changes_between_members_as_percent_of_their_mean_size": 11.8}}}]}